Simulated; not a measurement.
{"formula": "SrCaHf2O6", "space_group": "Imm2", "property": "relaxed structure and formation energy", "method": {"name": "r²SCAN", "program": "dft", "known_error": "On oxides and halides in our tests, it missed measured formation enthalpies by 0.07 eV per atom and volumes by 1% on average. Its competing phases and elements may have used one too. Put on one zero, their energies agreed within 0.13 meV per atom in nine of ten, but about one magnetic run in fifty ended in another state."}, "notes": ["A learned potential took the relaxation's first steps, and DFT finished it. No distortion of lower symmetry was looked for, except any that an order of spins or orbitals brings, so the crystal may be unstable against one.", "The values with spin–orbit coupling rest on a further run, with no atom moved. All the others leave it out.", "The hull is built from a list of measured and predicted phases of these elements, in the same method. Most of those were relaxed by a learned potential and then loosely by DFT, which in a few left the potential's cell as it was.", "In our tests the cohesive energies of 22 transition metals missed by 0.4 eV per atom on average, and a compound carries its elements' errors in proportion.", "A label such as O1 counts that element's sites, in the structure's order.", "The formation energy is relative to fcc Sr (ferromagnetic in r²SCAN, unlike the real metal; the moments lower that metal by about 8 meV per Sr atom), fcc Ca, hcp Hf and O₂ molecules.", "Our list of phases has no other structure of this formula, so none was compared.", "The gap in r²SCAN is typically 20 to 30% too narrow, by our tests."], "values": {"formation_energy_eV_per_atom": -3.632, "energy_above_hull_meV_per_atom": 20, "cohesive_energy_eV_per_atom": 7.0, "band_gap_eV": 4.7, "gap_is_direct": true, "least_direct_gap_eV": 4.7, "density_g_per_cm3": 7.27, "volume_Å3_per_atom": 13.27, "magnetic_order": "none", "formation_energy_with_spin_orbit_eV_per_atom": -3.63, "band_gap_with_spin_orbit_eV": 4.65, "least_direct_gap_with_spin_orbit_eV": 4.65, "dimensions_of_bonding": 3, "is_polar": true, "nearest_neighbours_Å": {"Hf–O": 2.07, "Ca–O": 2.38, "Sr–O": 2.44}, "neighbours": {"Sr": "11 O (5 at 2.44 to 2.60 and 6 at 2.96 to 3.15 Å) [1 more O at 3.29 Å]", "Ca": "7 O (1 at 2.38, 4 at 2.45 and 2 at 2.95 Å) [5 more O at 3.29 to 3.35 Å]", "Hf": "6 O (3 at 2.07, 2 at 2.08 and 1 at 2.10 Å) [HfO₆ octahedron, angles 84 to 92°]", "O1": "2 Hf at 2.07 Å (153° apart), 1 Sr at 2.44 Å and 2 Ca at 2.95 Å", "O2": "2 Hf at 2.10 Å (146° apart), 1 Ca at 2.38 Å and 2 Sr at 2.96 Å", "O3": "2 Hf at 2.07 and 2.08 Å (156° apart), 1 Ca at 2.45 Å and 2 Sr at 2.60 and 3.15 Å"}, "shortest_distances_of_other_pairs_Å": {"Ca–Hf": 3.39, "Sr–Hf": 3.45, "Sr–Ca": 3.93}, "lowest_mixture_of_other_formulas": [{"formula": "CaHfO3", "space_group": "Pnma", "share_of_atoms": 0.5, "formation_energy_eV_per_atom": -3.654, "structure_is_from": "the Materials Project"}, {"formula": "SrHfO3", "space_group": "Pnma", "share_of_atoms": 0.5, "formation_energy_eV_per_atom": -3.652, "structure_is_from": "the Materials Project"}], "energy_above_that_mixture_meV_per_atom": 20}, "structure": {"cell": {"a": 5.761, "b": 8.043, "c": 5.729}, "sites": [["Sr", "2a", 0, 0, 0], ["Ca", "2b", 0, 0.5, 0.0335], ["Hf", "4d", 0, 0.2501, 0.5109], ["O", "2a", 0, 0, 0.4262], ["O", "2b", 0, 0.5, 0.618], ["O", "8e", 0.2414, 0.303, 0.2502]], "relaxed_in": "r²SCAN", "before_relaxation": {"source": "a calculated one, made by putting other elements into a structure from the Materials Project or the Crystallography Open Database and relaxing it with the learned potential PET-OMat", "space_group": "Imm2", "cell": {"a": 5.804, "b": 8.086, "c": 5.744}, "sites": [["Sr", "2a", 0, 0, 0], ["Ca", "2b", 0, 0.5, 0.0333], ["Hf", "4d", 0, 0.25, 0.5109], ["O", "2a", 0, 0, 0.4279], ["O", "2b", 0, 0.5, 0.6155], ["O", "8e", 0.2414, 0.3019, 0.2501]]}}, "notes_on_the_results": {"notes": ["Through its 11 O, Sr shares faces with 6 Hf, edges with 6 Ca and 2 Hf, and corners with 10 Sr. Through its 7 O, Ca shares edges with 6 Sr and 6 Hf, and corners with 2 Ca and 2 Hf. Through its 6 O, Hf shares faces with 3 Sr, edges with 1 Sr and 3 Ca, and corners with 1 Ca and 6 Hf (Hf–O–Hf 146 to 156°).", "No moments survive from a start with parallel spins.", "The band gap is direct, at Γ."]}, "run_times": {"relaxation_and_ground_state": ["r²SCAN single point, 3 runs (10 atoms): from 5 s (48 k-points) to 16 s (4×4×4 k-mesh, spin-polarised) on 4 vCPUs, summing to 31 s.", "r²SCAN relaxation (10 atoms, 4×4×4 k-mesh, 5 steps): 14 s on 4 vCPUs (Intel Xeon 6975P-C).", "r²SCAN single point with band energies, 2 runs (10 atoms, 4×4×4 k-mesh): 5 s (bands at 4 k-points) and 17 s (bands at 92 k-points) on 4 vCPUs (Intel Xeon 6975P-C).", "r²SCAN+SOC single point with band energies (10 atoms, 48 k-points, bands at 9 k-points): 29 s on 4 vCPUs (Intel Xeon Platinum 8259CL).", "Together these used 6.4 vCPU-minutes."]}}